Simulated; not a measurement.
{"formula": "Ca2AuGe", "space_group": "P2_1/m", "property": "plasma frequency and Fermi velocity", "method": {"name": "r²SCAN", "program": "The DFT code and BoltzTraP2 26.3.1", "known_error": "In our tests on 28 metals, its plasma frequencies missed the measured ones by 13% in the median and were mostly too high, most of all in the magnets Fe and FeSn, at 1.7 and 2.6 times the measured."}, "notes": ["BoltzTraP2 interpolated the bands from 299 irreducible k-points. The sums over the Fermi surface are at 300 K, without spin–orbit coupling. The plasma frequency is Drude's, unscreened. All electrons are taken to have one mean free path λ, which isn't calculated. Correlations that make electrons heavier are left out."], "values": {"plasma_frequency_eV": 2.56, "rms_fermi_velocity_1e5_m_per_s": 3.67, "resistivity_times_mean_free_path_1e-16_ohm_m2": 29.6, "lowest_plasma_frequency_eV": 1.55, "highest_plasma_frequency_eV": 3.54, "resistivity_times_mean_free_path_along_best_axis_1e-16_ohm_m2": 16.2, "resistivity_times_mean_free_path_along_worst_axis_1e-16_ohm_m2": 69.1}, "structure": {"cell": {"a": 5.775, "b": 4.514, "c": 8.223, "beta": 109.78}, "sites": [["Ca", "2e", 0.2071, 0.25, 0.4235], ["Ca", "2e", 0.717, 0.25, 0.9337], ["Au", "2e", 0.1559, 0.25, 0.7828], ["Ge", "2e", 0.6406, 0.25, 0.2882]], "relaxed_in": "r²SCAN", "starting_structure": "a calculated one from the Alexandria database"}, "ground_state": {"method": "r²SCAN", "program": "dft", "energy_above_hull_meV_per_atom": 50, "magnetic_order": "none"}, "notes_on_the_results": {"notes": ["The plasma frequency is 3.54 eV along b, 2.16 along a and 1.55 normal to the ab plane, with a root mean square of 2.56. On their own k-mesh, these sums have 0.47 states per eV and atom at the Fermi level.", "The resistivity times λ is 16.2 × 10⁻¹⁶ Ω m² along b, 39.5 at 8° from a and 69.1 at 8° from the normal to the ab plane, with a harmonic mean of 29.6."]}, "run_times": {"this_property": ["r²SCAN single point with band energies, 3 runs (8 atoms, 240 k-points): from 11 s (bands at 108 k-points) to 21 s (bands at 320 k-points) on 16 vCPUs (AMD EPYC), summing to 44 s.", "BoltzTraP2, band interpolation and Boltzmann transport, 2 runs (8 atoms): 3 s (4 bands, 108 irreducible k-points) and 3 s (5 bands, 299 irreducible k-points) on 4 vCPUs (AMD EPYC).", "Together these used 12 vCPU-minutes."]}}